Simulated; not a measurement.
{"material": "amorphous Si₉₂C₈ at 2.266 g/cm³", "family": "covalent amorphous films", "design": {"base": "Si", "second": "C", "second_percent": 8, "third": null, "third_percent": 0, "fourth": null, "fourth_percent": 0, "packing": 96}, "nominal_atomic_percent": {"C": 8.0, "Si": 92.0}, "method": "One cell of this glass, which learned potentials quenched from the melt and DFT then relaxed. One cell's values scatter about the glass's. Springs hindered gas molecules from forming while it was hot, and where there is Si they also hinder any O from bonding to C or H. The density is an input. So fast a quench leaves far more dangling bonds than a real film has, and the composition may really crystallise or unmix. VASP then calculated the cells in r²SCAN+rVV10 at one k-point, without spin. A cell counts as relaxed if no force is over 0.15 eV/Å. A learned potential proposes how the ions follow a strain or a field, and directions in which it slides are pinned. That can leave one cell's modulus a fifth too high. The moduli are Voigt's averages, an upper bound. Neighbours are counted within 0.4 Å of the sum of their covalent radii but not across four-membered rings, and their means are over the atoms other than hydrogen. The mean bond length averages each kind of bond's median, and leaves out bonds to hydrogen. The formation energy is from the elements' crystals and molecules, whose runs had their own cutoff and k-meshes, with no correction. The electrons' responses are plain r²SCAN's. The spectrum is of independent electrons on a finer mesh, with the empty bands raised by HSE06's shift. The index is at 633 nm, from ε∞ in a finite field, with that spectrum's dispersion. A defect's absorption can pull a cell's index below √ε∞.", "check_against_measurements": {"summary": "Against measurements on deposited films, at their measured densities, this method's mean error, and its root-mean-square error in a change, were: Young's modulus 15% high and 31% (9 cases, and 4 with no value); index 31% high and 76% (10 cases, and 7 with no value); dielectric constant κ 4% low and 23% (13 cases, and 1 with no value). Over amorphous materials of all sorts, they were 1% high and 2% for 50 bond lengths, and 1% high and 13% for 53 coordination numbers. The index did no better than predicting no change. No formation energy or thermal conductivity was compared.", "properties": {"Young's modulus": {"bar": "missed, with an error in a change of 31%, against a bar of 22% and 143% for predicting no change", "least_change_taken_as_resolved": "37%"}, "dielectric constant κ": {"bar": "missed, with an error in a change of 23%, against a bar of 15% and 40% for predicting no change", "least_change_taken_as_resolved": "27%"}, "mean bond length": {"bar": "missed, with an error in a change of 2.7% among films, against a bar of 2% and 22% for predicting no change", "least_change_taken_as_resolved": "4%"}, "mean coordination number": {"bar": "missed, with an error in a change of 13% (15% among films), against a bar of 10% and 69% for predicting no change", "least_change_taken_as_resolved": "17%"}}, "failed": {"refractive index": "an error in a change of 76%, against a bar of 3.5% and 18% for predicting no change"}}, "atoms_in_the_cell": {"C": 8, "Si": 92}, "density_g_per_cm3": 2.266, "youngs_modulus_gpa": 114.07, "mean_coordination": 3.92, "mean_bond_length_angstrom": 2.318, "formation_energy_ev_per_atom": 0.32, "pressure_gpa": -3.406, "bulk_modulus_gpa": 69.284, "shear_modulus_gpa": 46.537, "failures": [], "structure_from_the_learned_potential": {"cubic_cell_side_angstrom": 12.523, "positions_angstrom": {"C": [[11.601, 9.613, 1.227], [12.516, 1.968, 5.253], [9.902, 2.869, 12.239], [10.033, 6.394, 11.174], [1.587, 1.895, 7.534], [11.149, 9.346, 2.617], [3.064, 3.195, 4.933], [6.69, 6.309, 4.823]], "Si": [[1.64, 8.179, 5.834], [8.787, 1.693, 5.574], [11.295, 0.259, 2.445], [9.06, 8.646, 5.673], [4.432, 9.11, 12.492], [1.579, 4.919, 8.507], [11.511, 7.592, 3.266], [0.056, 11.301, 1.161], [0.801, 2.763, 9.042], [2.764, 2.09, 0.045], [10.961, 8.028, 10.968], [0.763, 6.578, 9.812], [8.1, 8.441, 0.31], [2.807, 7.175, 10.83], [3.333, 3.861, 3.15], [8.013, 7.164, 3.929], [1.657, 2.685, 2.072], [0.054, 11.198, 6.603], [0.12, 10.018, 8.586], [4.6, 10.481, 8.876], [0.392, 5.022, 6.506], [10.504, 9.075, 8.915], [10.839, 2.843, 5.105], [10.032, 11.913, 11.279], [12.074, 7.093, 5.578], [3.039, 6.291, 2.715], [6.761, 8.26, 2.222], [7.509, 10.06, 6.72], [3.876, 4.871, 8.084], [0.715, 6.601, 1.916], [3.327, 12.092, 10.002], [10.575, 3.836, 2.927], [6.361, 6.618, 10.163], [4.792, 7.168, 1.295], [9.752, 6.07, 2.673], [0.553, 1.171, 3.651], [1.355, 10.87, 10.382], [6.351, 3.029, 0.482], [6.065, 10.377, 2.992], [9.711, 1.789, 10.643], [6.374, 2.143, 8.148], [0.148, 8.302, 0.295], [6.237, 4.552, 4.967], [9.707, 1.938, 1.518], [10.126, 9.68, 12.452], [2.451, 12.389, 3.979], [4.204, 11.016, 6.64], [5.807, 2.887, 3.085], [1.463, 8.192, 8.158], [10.285, 10.835, 3.386], [0.035, 0.988, 6.915], [8.388, 4.095, 12.157], [7.601, 1.11, 9.865], [10.227, 7.377, 7.185], [12.428, 12.264, 11.554], [9.116, 5.251, 7.829], [4.637, 5.948, 11.75], [5.164, 6.842, 8.074], [6.923, 10.101, 9.114], [3.191, 1.358, 8.35], [3.64, 8.336, 8.98], [8.575, 5.542, 10.185], [11.694, 3.556, 12.075], [0.788, 1.948, 11.266], [3.333, 6.734, 5.02], [8.911, 12.042, 6.808], [4.844, 0.793, 6.761], [11.121, 2.125, 8.6], [2.127, 9.15, 11.83], [1.454, 2.992, 5.906], [10.449, 10.641, 5.679], [4.546, 3.059, 9.354], [4.433, 3.612, 11.725], [12.522, 4.321, 1.647], [11.421, 5.303, 10.527], [8.456, 12.516, 0.582], [5.504, 7.406, 5.68], [6.518, 8.771, 11.076], [8.056, 11.621, 2.736], [6.556, 0.903, 11.989], [2.085, 10.614, 5.604], [8.758, 11.598, 9.213], [2.215, 10.998, 2.173], [4.371, 10.975, 1.328], [4.247, 0.196, 12.178], [5.676, 9.783, 5.32], [4.118, 1.626, 4.648], [7.625, 3.535, 6.663], [9.126, 6.27, 0.337], [10.926, 3.982, 7.18], [3.998, 4.567, 5.795], [7.884, 1.415, 3.345]]}}, "structure_relaxed_by_dft": {"cubic_cell_side_angstrom": 12.523, "positions_angstrom": {"C": [[11.572, 9.617, 1.199], [12.495, 1.956, 5.265], [9.923, 2.862, 12.208], [10.037, 6.417, 11.179], [1.599, 1.9, 7.532], [11.173, 9.36, 2.608], [3.07, 3.181, 4.935], [6.725, 6.312, 4.859]], "Si": [[1.687, 8.185, 5.821], [8.775, 1.642, 5.591], [11.299, 0.275, 2.441], [9.051, 8.667, 5.677], [4.46, 9.121, 12.477], [1.587, 4.939, 8.487], [11.565, 7.602, 3.26], [0.04, 11.323, 1.142], [0.82, 2.788, 9.037], [2.755, 2.063, 0.05], [10.872, 8.112, 10.92], [0.812, 6.636, 9.766], [8.071, 8.405, 0.33], [2.851, 7.175, 10.826], [3.357, 3.831, 3.137], [8.04, 7.197, 3.945], [1.67, 2.641, 2.088], [0.059, 11.205, 6.59], [0.069, 10.03, 8.569], [4.62, 10.492, 8.897], [0.395, 5.027, 6.484], [10.476, 9.013, 8.845], [10.812, 2.828, 5.105], [10.018, 11.882, 11.261], [12.097, 7.099, 5.587], [3.058, 6.283, 2.701], [6.731, 8.236, 2.234], [7.494, 10.064, 6.739], [3.887, 4.887, 8.087], [0.75, 6.604, 1.899], [3.322, 12.1, 9.985], [10.556, 3.852, 2.926], [6.377, 6.606, 10.172], [4.794, 7.15, 1.265], [9.768, 6.096, 2.675], [0.552, 1.126, 3.685], [1.344, 10.878, 10.347], [6.356, 3.016, 0.486], [6.03, 10.354, 2.993], [9.718, 1.806, 10.601], [6.34, 2.165, 8.14], [0.138, 8.3, 0.253], [6.247, 4.543, 4.941], [9.711, 1.93, 1.511], [10.05, 9.715, 12.472], [2.477, 12.355, 3.958], [4.222, 11.017, 6.658], [5.8, 2.889, 3.073], [1.485, 8.266, 8.152], [10.269, 10.872, 3.392], [0.031, 0.984, 6.931], [8.386, 4.076, 12.133], [7.584, 1.155, 9.866], [10.217, 7.326, 7.138], [12.424, 12.275, 11.535], [9.067, 5.247, 7.79], [4.65, 5.912, 11.744], [5.182, 6.856, 8.076], [6.939, 10.091, 9.115], [3.211, 1.354, 8.319], [3.661, 8.357, 8.975], [8.569, 5.523, 10.177], [11.719, 3.528, 12.108], [0.805, 1.953, 11.239], [3.343, 6.716, 5.011], [8.913, 12.024, 6.83], [4.862, 0.781, 6.741], [11.133, 2.169, 8.583], [2.116, 9.172, 11.807], [1.448, 2.995, 5.894], [10.452, 10.651, 5.679], [4.516, 3.06, 9.36], [4.426, 3.582, 11.719], [0.017, 4.306, 1.699], [11.629, 5.515, 10.879], [8.447, 0.013, 0.583], [5.514, 7.422, 5.696], [6.528, 8.77, 11.069], [8.029, 11.595, 2.724], [6.52, 0.884, 11.989], [2.115, 10.623, 5.62], [8.691, 11.661, 9.239], [2.109, 10.761, 2.289], [4.278, 10.947, 1.363], [4.209, 0.162, 12.2], [5.673, 9.785, 5.318], [4.129, 1.603, 4.628], [7.62, 3.523, 6.642], [9.11, 6.252, 0.358], [10.903, 4.013, 7.146], [4.013, 4.555, 5.801], [7.883, 1.408, 3.355]]}}, "run_times": ["melt and quenches on learned NEPs in LAMMPS, and an anneal on PET-MAD-S 1.6, 6 runs (100 atoms): 3,379 to 3,872 s each on 4 vCPUs (AMD EPYC).", "r²SCAN+rVV10 relaxation in VASP, 6 runs (100 atoms): 484 to 2,617 s each on 16 vCPUs (AMD EPYC).", "r²SCAN response to a field in VASP, 3 runs (100 atoms): 2,167 to 4,077 s each on 16 vCPUs (AMD EPYC).", "r²SCAN+rVV10 force constants in VASP, 3 runs (100 atoms): 469 to 745 s each on 16 vCPUs (AMD EPYC, Intel Xeon).", "r²SCAN+rVV10 elastic constants in VASP, 6 runs (100 atoms): 928 to 2,347 s each on 16 vCPUs (AMD EPYC).", "HSE06 levels in VASP, 4 runs (100 atoms): 104 to 173 s each on 16 vCPUs (AMD EPYC).", "r²SCAN optical spectrum in VASP, 4 runs (100 atoms): 641 to 985 s each on 16 vCPUs (AMD EPYC).", "r²SCAN response to a field in VASP, with no result: 256 s on 16 vCPUs (AMD EPYC)."]}